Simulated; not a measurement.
{"formula": "CaMg5Ni2", "space_group": "Immm", "property": "optical response and colour of a metal", "method": {"name": "r²SCAN", "program": "dft", "known_error": "In our tests on 21 metals, its reflectance near 633 nm missed the measured one by 4 percentage points in the median, but by 19 to 28 in copper, TiN and AuAl₂, and in an earlier test by 38 in VN."}, "notes": ["The spectrum is that of independent particles, without local fields or spin–orbit coupling. The free electrons' damping isn't calculated, but taken as 0.1 eV. The transitions between bands are smeared by 0.1 eV, and their lifetimes, which would smooth peaks and dips, are left out.", "A reflectance is a flat surface's at normal incidence, and the colour is that of its mirror reflection in daylight. They and ε are means over polarisations. The film is free-standing and has that mean ε, and the sunlight is AM1.5G. The sphere is far smaller than the wavelength, and a value for a range is a mean over photon energy. The dip is the lowest clear local minimum from 390 to 750 nm, and its place is only rough.", "The lowest plasmon is taken as the first energy at which ε₁ rises through zero with an ε₂ under 2, or under 5 if that zero is sharp. The strongest peak of energy loss can lie far higher. Over 8 eV ε₁ often grazes zero, so the plasmon can be many eV wide, and another zero could have counted. Its energy hasn't been tested against measurement."], "structure": {"cell": {"a": 4.207, "b": 7.976, "c": 9.855}, "sites": [["Ca", "2a", 0, 0, 0], ["Mg", "2d", 0.5, 0, 0.5], ["Mg", "8l", 0, 0.1845, 0.3333], ["Ni", "4j", 0.5, 0, 0.2433]], "relaxed_in": "r²SCAN", "starting_structure": "a calculated one from the Alexandria database"}, "values": {"unscreened_plasma_energy_of_free_electrons_eV": 5.19, "least_unscreened_plasma_energy_over_polarisations_eV": 4.95, "polarisation_of_plasmon_and_onset": "none, as they are those of the mean ε", "lowest_plasmon_eV": 10.66, "interband_onset_eV": null, "reflectance_percent": {"450 nm": 72, "550 nm": 67, "633 nm": 63, "650 nm": 62}, "permittivity_at_633_nm": {"ε1": -8.8, "ε2": 18}, "dip_in_reflectance": {"wavelength_nm": 660, "reflectance_percent": 62}, "interband_ε2": {"0.5 eV": 94, "0.75 eV": 44, "1 eV": 28, "1.25 eV": 22, "1.5 eV": 16, "2 eV": 18, "3 eV": 6.1, "5 eV": 2.5}, "plasmonic_quality_−ε1/ε2_at_633_nm": 0.49, "colour_CIELAB": {"L*": 85, "a*": -1, "b*": -5, "C*": 5}, "sunlight_absorbed_by_an_opaque_piece_percent": 27, "daylight_through_a_10_nm_film_percent": 24, "width_of_hyperbolic_range_eV": 0.0, "absorption_of_a_small_sphere_in_water_um2_per_um3": {"400 to 700 nm": 16, "700 to 1350 nm": 4.7}, "mean_interband_ε2_from_800_to_2500_nm": 35}, "ground_state": {"method": "r²SCAN", "program": "dft", "energy_above_hull_meV_per_atom": 96, "magnetic_order": "none"}, "notes_on_the_results": {"notes": ["The free electrons' plasma energy is 5.19 eV (5.3 along a, 5.3 along b and 5.0 along c). With the transitions between bands, the lowest plasmon lies at 10.66 eV, where the mean ε₁ rises through zero and ε₂, with the free electrons' part, is 0.52.", "The mean ε₂ of the transitions between bands is already over 1 at 0.3 eV, the lowest energy that is looked at, so no onset is given. A clear window, in which it stays under 1 just above the plasmon, is looked for only where the plasmon lies under 5 eV.", "At 633 nm, depending on the polarisation, it reflects 65% along a, 63% along b and 60% along c, a contrast of 5 points.", "The absorption of a small sphere of it in water has no strong, clear peak between 0.5 and 5 eV, but rises to 198 μm² per μm³ by 5 eV. The sphere's plasmon needs ε₁ near −3.5 and a small ε₂."]}, "run_times": {"this_property": ["r²SCAN single point with independent-particle optics (8 atoms, 360 k-points, 113 bands, k·p interpolation between the k-points): 85 s on 4 vCPUs (AMD EPYC)."]}}